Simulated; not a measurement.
{"material": "Ni(111) on N-ended Ta₂N(11−21) (ε-Fe₂N structure)", "family": "metal films on ceramics with which they would react", "design": {"metal": "Ni(111)", "substrate": "Ta2N(11-21):N"}, "interface": "Ni(111) on N-ended Ta₂N(11−21) (ε-Fe₂N structure)", "metal_structure": "fcc", "model": "A clean film on a clean face, at 0 K. It is strained to a common cell with at least six of its atoms to a layer, and never to a smaller one or a multiple of that, even where the two lattices match, so it usually meets the face at many different sites. The work of adhesion is the work to part them, or twice the metal's surface energy if that is less. The contact angle follows from it by the Young–Dupré equation.", "method": "r²SCAN+rVV10 with PAW at 450 eV, in the DFT code. The learned potential PET-MAD searched for the face's reconstruction and the film's placing, and DFT relaxed the lowest that it found, with the ceramic's lower half held and the film's outer layers rigid. There is no dipole correction. Each material's crystal and surface energy, and an insulator's band edges, were calculated once beforehand, and aren't among this design's timed runs.", "check_against_measurements": {"summary": "This method failed its check. On 45 pairs that would react, changes in the work of adhesion were 1.3 J/m² from those of liquid drops, mostly read at second hand, where 0.45 was allowed and predicting none gives 0.94. Under half of the large changes had the right sign. The drops' works were divided by 0.78, for temperature. A real drop lies on the products of its reaction, while this film lies on the unreacted crystal. The angle was not scored, and the height and any barrier are unchecked.", "properties": {}}, "warnings": ["This face's ending names its highest atoms, or an ionic crystal's highest cation, which needn't make up its whole outer plane.", "The pair was screened for reactions by a potential with no spin, which can miss this metal's."], "work_of_adhesion_J_per_m2": 3.2, "work_to_part_J_per_m2": 3.2, "work_to_part_before_sides_relax_J_per_m2": 3.79, "work_to_part_by_PET_MAD_J_per_m2": 3.04, "given_back_as_sides_relax_J_per_m2": {"film": 0.19, "ceramic": 0.4}, "contact_angle_degrees": 73, "metal_surface_energy_J_per_m2": 2.47, "ceramic_surface_energy_mean_of_both_faces_J_per_m2": 2.89, "first_layer_above_highest_ceramic_atom_angstrom": 1.28, "first_layer_to_nearest_ceramic_atom": {"Ni–Ta": {"least_angstrom": 2.49, "mean_angstrom": 2.64, "film_atoms": 19, "film_atoms_near_the_least": 19, "near_means_within_angstrom": 0.35}, "Ni–N": {"least_angstrom": 1.88, "mean_angstrom": 2.22, "film_atoms": 19, "film_atoms_near_the_least": 14, "near_means_within_angstrom": 0.35}}, "in_the_top_angstrom_of_a_cell_of_the_bare_face": "4 N and 3 Ta", "area_angstrom2": 102.1, "film_principal_strains": [0.0681, -0.0329], "angle_as_laid_between_film_shortest_in_plane_bond_and_face_shortest_repeat_degrees": 8.2, "k_mesh": [3, 2, 1], "crystals": ["Ta₂N is indexed in P-31m, with a = 5.279 Å, c = 4.921 Å, as DFT relaxed it. It started from the Materials Project's entry mp-1079438, which PET-MAD relaxed first."], "structure_relaxed_by_PET_MAD": {"cell_angstrom": [[-5.792, 7.075, 0.0], [-8.641, -7.075, 0.0], [0.0, 0.0, 26.522]], "elements": ["Ta", "Ta", "Ta", "Ta", "Ta", "Ta", "N", "N", "Ta", "Ta", "Ta", "Ta", "Ta", "Ta", "N", "N", "N", "N", "Ta", "Ta", "Ta", "Ta", "Ta", "Ta", "N", "N", "Ta", "Ta", "Ta", "Ta", "Ta", "Ta", "N", "N", "N", "N", "Ta", "Ta", "Ta", "Ta", "Ta", "Ta", "N", "N", "Ta", "Ta", "Ta", "Ta", "Ta", "Ta", "N", "N", "N", "N", "Ta", "Ta", "Ta", "Ta", "Ta", "Ta", "N", "N", "Ta", "Ta", "Ta", "Ta", "Ta", "Ta", "N", "N", "N", "N", "Ni", "Ni", "Ni", "Ni", "Ni", "Ni", "Ni", "Ni", "Ni", "Ni", "Ni", "Ni", "Ni", "Ni", "Ni", "Ni", "Ni", "Ni", "Ni", "Ni", "Ni", "Ni", "Ni", "Ni", "Ni", "Ni", "Ni", "Ni", "Ni", "Ni", "Ni", "Ni", "Ni", "Ni", "Ni", "Ni", "Ni", "Ni", "Ni", "Ni", "Ni", "Ni", "Ni", "Ni", "Ni", "Ni", "Ni", "Ni", "Ni", "Ni", "Ni", "Ni", "Ni", "Ni", "Ni", "Ni", "Ni", "Ni", "Ni", "Ni", "Ni", "Ni", "Ni", "Ni", "Ni", "Ni", "Ni", "Ni", "Ni", "Ni", "Ni", "Ni", "Ni", "Ni", "Ni", "Ni"], "positions_angstrom": [[-10.752, -2.985, 5.674], [-9.327, 4.09, 5.674], [-12.839, -0.51, 5.656], [-5.622, -0.51, 5.656], [-8.921, -5.29, 5.663], [-7.496, 1.785, 5.663], [-5.354, 1.575, 5.519], [-6.779, -5.5, 5.519], [-5.172, 3.654, 5.948], [-6.596, -3.421, 5.948], [-3.223, 1.327, 5.938], [-10.44, 1.327, 5.938], [-8.438, -1.02, 5.875], [-7.014, 6.055, 5.875], [-8.677, -3.132, 5.5], [-7.253, 3.943, 5.5], [-12.303, -2.165, 6.831], [-5.086, -2.165, 6.831], [-5.487, 1.43, 7.822], [-6.912, -5.645, 7.822], [-8.816, -3.296, 7.852], [-7.391, 3.779, 7.852], [-10.763, -0.922, 7.803], [-3.546, -0.922, 7.803], [-8.65, -1.154, 7.96], [-1.434, -1.154, 7.96], [-1.248, 0.986, 8.215], [-8.465, 0.986, 8.215], [-5.119, 5.686, 8.199], [-6.543, -1.389, 8.199], [-3.157, 3.332, 8.212], [-4.582, -3.743, 8.212], [-12.25, -0.181, 9.187], [-5.033, -0.181, 9.187], [-8.388, -4.898, 9.187], [-6.963, 2.177, 9.187], [-8.794, -1.302, 10.143], [-1.589, -1.306, 10.151], [-3.562, 1.085, 10.195], [-10.781, 1.088, 10.195], [-5.512, 3.394, 10.194], [-6.934, -3.686, 10.202], [-3.38, 3.176, 10.391], [-4.808, -3.899, 10.416], [-11.746, -1.81, 10.472], [-4.538, -1.802, 10.484], [-9.881, -4.199, 10.616], [-8.461, 2.868, 10.616], [-6.552, 0.528, 10.505], [-13.766, 0.526, 10.482], [-8.32, -2.978, 13.794], [-6.802, 4.301, 13.762], [-10.229, -0.506, 11.49], [-3.024, -0.485, 11.529], [-3.588, 2.975, 12.583], [-10.796, 2.965, 12.626], [-5.485, 5.347, 12.627], [-6.869, -1.771, 12.819], [-1.506, 0.622, 12.546], [-8.714, 0.585, 12.567], [-6.633, 0.349, 12.567], [-13.841, 0.354, 12.6], [-6.434, 2.452, 12.853], [-7.807, -4.65, 12.794], [-4.596, 0.126, 12.95], [-11.793, 0.058, 12.885], [-9.896, -2.209, 12.801], [-8.498, 4.859, 12.785], [-3.0, 1.413, 13.745], [-10.311, 1.266, 13.714], [-12.045, -2.018, 12.607], [-4.814, -1.992, 12.58], [-13.83, 2.732, 15.247], [-11.832, 1.431, 15.005], [-15.694, 6.818, 14.914], [-13.744, 5.378, 15.148], [-15.825, 1.453, 15.016], [-13.815, 0.056, 14.887], [-11.934, -1.567, 14.985], [-15.805, 4.07, 15.168], [-17.947, 0.248, 15.18], [-15.931, -1.152, 14.892], [-13.946, -2.809, 15.005], [-17.812, 2.852, 15.134], [-20.172, -0.73, 15.138], [-18.179, -2.195, 15.13], [-16.168, -3.805, 15.136], [-19.923, 1.728, 15.115], [-11.696, 3.879, 15.048], [-18.279, -4.666, 15.032], [-22.115, 0.802, 15.06], [-14.303, 4.018, 17.147], [-12.3, 2.502, 17.092], [-10.324, 1.016, 17.034], [-14.154, 6.63, 17.06], [-16.356, 2.775, 17.096], [-14.381, 1.293, 17.017], [-12.41, -0.129, 16.953], [-16.256, 5.504, 17.021], [-18.497, 1.678, 17.116], [-16.468, 0.164, 17.051], [-14.492, -1.286, 16.967], [-18.329, 4.285, 17.008], [-20.658, 0.61, 17.092], [-18.663, -0.887, 17.103], [-16.654, -2.356, 17.052], [-14.677, -3.886, 17.086], [-20.814, -1.987, 17.1], [-18.816, -3.474, 17.063], [-16.841, -4.96, 17.067], [-14.772, 5.289, 19.021], [-12.792, 3.8, 19.021], [-10.813, 2.31, 19.021], [-8.834, 0.821, 19.021], [-16.896, 4.172, 19.021], [-14.916, 2.683, 19.021], [-12.937, 1.193, 19.021], [-10.958, -0.296, 19.021], [-19.02, 3.055, 19.021], [-17.04, 1.566, 19.021], [-15.061, 0.076, 19.021], [-13.082, -1.413, 19.021], [-21.144, 1.938, 19.021], [-19.164, 0.449, 19.021], [-17.185, -1.041, 19.021], [-15.206, -2.53, 19.021], [-21.288, -0.668, 19.021], [-19.31, -2.158, 19.021], [-17.33, -3.647, 19.021], [-13.549, 2.559, 21.022], [-11.57, 1.069, 21.022], [-15.383, 6.655, 21.022], [-13.404, 5.165, 21.022], [-15.673, 1.442, 21.022], [-13.694, -0.048, 21.022], [-11.715, -1.537, 21.022], [-15.528, 4.048, 21.022], [-17.797, 0.325, 21.022], [-15.818, -1.165, 21.022], [-13.839, -2.654, 21.022], [-17.652, 2.931, 21.022], [-19.921, -0.792, 21.022], [-17.942, -2.282, 21.022], [-15.963, -3.771, 21.022], [-19.776, 1.814, 21.022], [-11.425, 3.676, 21.022], [-18.087, -4.888, 21.022], [-21.9, 0.697, 21.022]]}, "structure_relaxed_by_DFT": {"cell_angstrom": [[-5.792, 7.075, 0.0], [-8.641, -7.075, 0.0], [0.0, 0.0, 26.522]], "elements": ["Ta", "Ta", "Ta", "Ta", "Ta", "Ta", "N", "N", "Ta", "Ta", "Ta", "Ta", "Ta", "Ta", "N", "N", "N", "N", "Ta", "Ta", "Ta", "Ta", "Ta", "Ta", "N", "N", "Ta", "Ta", "Ta", "Ta", "Ta", "Ta", "N", "N", "N", "N", "Ta", "Ta", "Ta", "Ta", "Ta", "Ta", "N", "N", "Ta", "Ta", "Ta", "Ta", "Ta", "Ta", "N", "N", "N", "N", "Ta", "Ta", "Ta", "Ta", "Ta", "Ta", "N", "N", "Ta", "Ta", "Ta", "Ta", "Ta", "Ta", "N", "N", "N", "N", "Ni", "Ni", "Ni", "Ni", "Ni", "Ni", "Ni", "Ni", "Ni", "Ni", "Ni", "Ni", "Ni", "Ni", "Ni", "Ni", "Ni", "Ni", "Ni", "Ni", "Ni", "Ni", "Ni", "Ni", "Ni", "Ni", "Ni", "Ni", "Ni", "Ni", "Ni", "Ni", "Ni", "Ni", "Ni", "Ni", "Ni", "Ni", "Ni", "Ni", "Ni", "Ni", "Ni", "Ni", "Ni", "Ni", "Ni", "Ni", "Ni", "Ni", "Ni", "Ni", "Ni", "Ni", "Ni", "Ni", "Ni", "Ni", "Ni", "Ni", "Ni", "Ni", "Ni", "Ni", "Ni", "Ni", "Ni", "Ni", "Ni", "Ni", "Ni", "Ni", "Ni", "Ni", "Ni", "Ni"], "positions_angstrom": [[-10.752, -2.985, 5.674], [-9.327, 4.09, 5.674], [-12.839, -0.51, 5.656], [-5.622, -0.51, 5.656], [-8.921, -5.29, 5.663], [-7.496, 1.785, 5.663], [-5.354, 1.575, 5.519], [-6.779, -5.5, 5.519], [-5.172, 3.654, 5.948], [-6.596, -3.421, 5.948], [-3.223, 1.327, 5.938], [-10.44, 1.327, 5.938], [-8.438, -1.02, 5.875], [-7.014, 6.055, 5.875], [-8.677, -3.132, 5.5], [-7.253, 3.943, 5.5], [-12.303, -2.165, 6.831], [-5.086, -2.165, 6.831], [-5.487, 1.43, 7.822], [-6.912, -5.645, 7.822], [-8.816, -3.296, 7.852], [-7.391, 3.779, 7.852], [-10.763, -0.922, 7.803], [-3.546, -0.922, 7.803], [-8.65, -1.154, 7.96], [-1.434, -1.154, 7.96], [-1.248, 0.986, 8.215], [-8.465, 0.986, 8.215], [-5.119, 5.686, 8.199], [-6.543, -1.389, 8.199], [-3.157, 3.332, 8.212], [-4.582, -3.743, 8.212], [-12.25, -0.181, 9.187], [-5.033, -0.181, 9.187], [-8.388, -4.898, 9.187], [-6.963, 2.177, 9.187], [-8.801, -1.284, 10.122], [-1.603, -1.296, 10.129], [-3.563, 1.085, 10.194], [-10.777, 1.092, 10.177], [-5.499, 3.404, 10.175], [-6.922, -3.672, 10.188], [-3.379, 3.184, 10.41], [-4.802, -3.889, 10.43], [-11.76, -1.798, 10.494], [-4.534, -1.788, 10.498], [-9.89, -4.183, 10.579], [-8.466, 2.89, 10.585], [-6.538, 0.54, 10.512], [-13.764, 0.526, 10.501], [-8.295, -2.946, 13.772], [-6.777, 4.315, 13.756], [-10.232, -0.503, 11.457], [-3.022, -0.481, 11.508], [-3.572, 2.98, 12.59], [-10.756, 2.976, 12.637], [-5.458, 5.37, 12.625], [-6.84, -1.744, 12.805], [-1.528, 0.623, 12.533], [-8.735, 0.599, 12.52], [-6.641, 0.354, 12.595], [-13.844, 0.359, 12.676], [-6.445, 2.47, 12.808], [-7.816, -4.628, 12.762], [-4.602, 0.147, 12.917], [-11.784, 0.102, 12.824], [-9.862, -2.212, 12.752], [-8.469, 4.861, 12.755], [-2.983, 1.426, 13.753], [-10.304, 1.247, 13.722], [-12.027, -1.996, 12.686], [-4.792, -1.968, 12.59], [-13.788, 2.726, 15.229], [-11.794, 1.418, 15.019], [-15.677, 6.791, 14.902], [-13.694, 5.378, 15.148], [-15.8, 1.465, 15.018], [-13.794, 0.095, 14.82], [-11.91, -1.662, 14.812], [-15.747, 4.061, 15.169], [-17.929, 0.23, 15.16], [-15.908, -1.136, 14.896], [-13.937, -2.817, 15.007], [-17.787, 2.863, 15.144], [-20.137, -0.745, 15.155], [-18.156, -2.207, 15.102], [-16.142, -3.809, 15.138], [-19.9, 1.739, 15.114], [-11.669, 3.855, 15.061], [-18.25, -4.677, 15.036], [-22.089, 0.798, 15.055], [-14.284, 3.998, 17.145], [-12.302, 2.48, 17.1], [-10.308, 1.003, 17.044], [-14.134, 6.624, 17.07], [-16.355, 2.781, 17.101], [-14.385, 1.284, 17.009], [-12.39, -0.157, 16.899], [-16.233, 5.478, 17.002], [-18.478, 1.666, 17.111], [-16.464, 0.157, 17.049], [-14.492, -1.294, 16.964], [-18.326, 4.297, 16.99], [-20.639, 0.61, 17.084], [-18.647, -0.9, 17.099], [-16.656, -2.364, 17.049], [-14.67, -3.893, 17.088], [-20.802, -1.996, 17.1], [-18.804, -3.487, 17.06], [-16.819, -4.975, 17.07], [-14.776, 5.285, 19.026], [-12.796, 3.796, 19.026], [-10.817, 2.306, 19.026], [-8.838, 0.817, 19.026], [-16.9, 4.168, 19.026], [-14.92, 2.679, 19.026], [-12.942, 1.189, 19.026], [-10.962, -0.3, 19.026], [-19.024, 3.051, 19.026], [-17.045, 1.562, 19.026], [-15.066, 0.072, 19.026], [-13.086, -1.417, 19.026], [-21.148, 1.934, 19.026], [-19.169, 0.445, 19.026], [-17.19, -1.045, 19.026], [-15.21, -2.534, 19.026], [-21.293, -0.672, 19.026], [-19.314, -2.162, 19.026], [-17.334, -3.651, 19.026], [-13.553, 2.555, 21.027], [-11.574, 1.065, 21.027], [-15.387, 6.651, 21.027], [-13.408, 5.161, 21.027], [-15.677, 1.438, 21.027], [-13.698, -0.052, 21.027], [-11.719, -1.541, 21.027], [-15.532, 4.044, 21.027], [-17.801, 0.321, 21.027], [-15.822, -1.169, 21.027], [-13.843, -2.658, 21.027], [-17.656, 2.927, 21.027], [-19.925, -0.796, 21.027], [-17.946, -2.286, 21.027], [-15.967, -3.775, 21.027], [-19.78, 1.81, 21.027], [-11.429, 3.672, 21.027], [-18.091, -4.892, 21.027], [-21.904, 0.693, 21.027]]}, "notes_on_the_results": {"warnings": ["By PET-MAD's energies of known phases, these two would react, by 0.21 eV an atom. This is their contact before any new phase has grown."]}, "run_times": ["search of a film's placings with PET-MAD (148 atoms): 126 s on 16 vCPUs (Intel Xeon).", "r²SCAN+rVV10 relaxation of a slab (148 atoms): 769 s on 60 vCPUs (AMD EPYC).", "r²SCAN+rVV10 relaxation of a slab, 4 runs (72 to 76 atoms): 166 to 783 s each on 16 vCPUs (AMD EPYC, Intel Xeon)."]}